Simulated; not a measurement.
{"formula": "KI", "space_group": "Fm-3m", "property": "the electronic and static permittivities, Born charges and optical vibrations at Γ", "method": {"name": "the dielectric response, starting from the crystal as relaxed in LDA", "program": "our DFT code", "run_in": "LDA", "as_run": ["Our DFT code calculated the response to a field and the vibrations at Γ by perturbation theory in LDA, for the relaxed crystal."], "by_quantity": ["birefringence: LDA, of the electrons alone, at long wavelengths; in size", "refractive index: LDA, of the electrons alone, at long wavelengths"], "in_general": "Perturbation theory gives the electronic permittivity and, except in most magnets, the Born charges. Where it can't take the ground state's functional, another stands in. Harmonic vibrations give the ions' part. Against measurements, r²SCAN's electronic permittivity was typically 5% off (HSE06's 2%), at worst 31% high or 66% low, and the top frequency 3%. Across 120 crystals, r²SCAN's static permittivity was typically 4% off below 20, and 21% above. Our DFT code gives the electrons' response and force constants. A repeat uses VASP. Our own scripts take slopes where runs give only forces or Berry phases, impose symmetry and sum rules, find the modes, and apply Gonze and Lee's formulas."}, "notes": ["Our DFT code calculated the response to a field and the vibrations at Γ by perturbation theory in LDA, for the relaxed crystal."], "values": {"electronic_permittivity": 3.12, "static_permittivity": 5.0, "refractive_index": 1.767, "birefringence": 0, "lowest_optical_vibration_at_Γ_in_cm⁻¹": 115, "highest_vibration_at_Γ_without_the_longitudinal_shift_in_cm⁻¹": 115, "highest_vibration_at_Γ_with_the_longitudinal_shift_in_cm⁻¹": 146}, "structure": {"cell": {"a": 6.818}, "sites": [["K", "4a", 0, 0, 0], ["I", "4b", 0.5, 0.5, 0.5]], "relaxed_in": "LDA", "starting_structure": "a measured one from the Crystallography Open Database"}, "notes_on_the_results": {"notes": ["Electronic permittivity ε∞, with the ions held: 3.12. Well below the gap and above the vibrations, the mean gives a refractive index of 1.767.", "Born charges in e, as means over directions: K +1.11, I −1.11.", "Static permittivity, with the ions free and the cell held: 5.05. The ions' part comes from the vibration at 115 cm⁻¹, whose kinetic energy is 76% K and 24% I.", "Optical vibrations at Γ, without the longitudinal shift, in cm⁻¹: 115* (×3). Those marked * are infrared-active. With the field that a long polar wave brings, the highest frequency in any direction is 146 cm⁻¹."]}, "run_times": {"this_calculation": ["Our DFT code, LDA DFPT Γ-point phonons, permittivity and Born charges with their ground state (2 atoms, 5×5×5 k-mesh, 6×6×6 k-mesh for the field's response in a reduced basis): 9 s on 4 vCPUs (Intel Xeon)."]}}